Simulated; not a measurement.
{"property": "hyperfine couplings of a paramagnetic defect, as ESR and ENDOR would see them", "host": "4H-SiC", "formula": "SiC", "defect": "Mg on a site of Si next to an interstitial H", "symbol": "Mg_Si–H_i", "charge": 0, "spin_S": "1/2", "lies_on": "the quasi-cubic site of Si", "method": "Every coupling is calculated by DFT, and not measured, in the plane-wave PAW program VASP 6.6.1 (a patched build), with the tensors as in Szász, Hornos, Marsman and Gali (Phys. Rev. B 88, 075202). Each is under its method's name: the screened hybrid HSE06; DD-PBE0, an unscreened hybrid with a share of 1/ε∞ = 0.151 of exact exchange (with ε∞ from r²SCAN in our DFT code); the meta-GGA r²SCAN; or the GGA PBEsol. With less exact exchange a trapped carrier tends to spread further. The cell has 160 sites, on r²SCAN's lattice from our DFT code, with the Γ point alone, a cutoff of 405 eV and the PAW files C, H, Mg_pv and Si_GW. The starting structure and the spin came from an earlier search over sites, shapes and spins, in r²SCAN and HSE06 in our DFT code. HSE06 relaxed it at that spin, aiming at forces under 0.05 eV/Å. Each method was then made self-consistent at that one structure and spin, from HSE06's orbitals. To show the one k-point's error, which is probably smaller in the hybrids, PBEsol was also run on a 2×2×2 Monkhorst–Pack mesh. The contact term includes VASP's perturbative term for the core's polarisation at C, which VASP finds with a GGA's potential in every method. It leaves out the frozen core's polarisation at Mg and Si. The calculation is scalar-relativistic, with no spin–orbit coupling, and so has no g shift and no orbital term. It has no vibrations either. Nuclear spins, moments and abundances are from EasySpin's table, after Stone (IAEA INDC(NDS)-0658 and 0650).", "lab_check": "For nuclei other than transition-metal guests' own, the method passed its check against 73 measured couplings of 45 centres: HSE06's median error in a coupling's size was 7%, with 65 within 30%. DD-PBE0's was 7%, r²SCAN's 10% and PBEsol's 19%. HSE06's median error in 16 measured quadrupole couplings' sizes was 8%, and 58 of 71 centres had the point group of their source's model. Signs weren't checked, and many of the measured values were read from abstracts or from others' tables. Another 8 measured centres have no finished calculation.", "known_error": "In tests in HSE06 on a few centres, the largest coupling of the atom with the most spin changed by up to 7% in a cell twice as large (5 centres, in SiC, AlN, Si₃N₄ and HfO₂), by up to 3% with a higher cutoff and finer grids (9 centres), and by under 1% when relaxed further (10). In the first two of those tests, weaker couplings changed by up to 11% and 6%. All of those were at the Γ point. For five more centres in smaller cells of InGaZnO₄, In₂O₃ and ZnO, three of them at a mean-value point, the higher cutoff and finer grids changed none by over 4%. In narrower gaps the spin reaches further, and the errors are larger: for Se⁺ in Si, in PBEsol, 512 sites on a mesh changed the nearest Si's coupling by about 20%, and a weaker one by over a factor of two. Each PAW file was tested on a few small radicals or free ions, against all-electron X2C in PySCF in the same functional, with the coupling's operator by our own code. Each isotope below has VASP's error in a for the worst test with s-like spin, and for the worst with pure p or d spin, whose a comes from polarisation alone, where there was such a test. Those errors are percentages of the all-electron HSE06 value, and a positive one lies on the side away from zero. With p or d spin, much of r²SCAN's and PBEsol's difference from HSE06 in a is this error in the core's treatment, so b and the atoms' spins compare the functionals more fairly. The field gradients weren't tested in that way. Quadrupole couplings of B, Zn, Ga, Ge and In may be somewhat off. Searching 61 defects again, with three times the random moves, found a lower state at 7 of their 183 stable charges (4%).", "definitions": "Couplings are for H = S·A·I, with the state's whole spin S, and include the sign of the isotope's magnetic moment. The isotropic part a is the contact term. The axial part b is half of the dipolar principal value of largest size, so an axial tensor has a + 2b along its axis and a − b across it. At g = 2, 28.0 MHz splits a line by 1 mT. Vzz is the electric field gradient's principal value of largest size, and η is |Vxx − Vyy|/|Vzz|. In the methods other than HSE06, b and Vzz are from the principal values whose axes lie nearest to HSE06's. An atom's spin is the net spin, in electrons, of all the space that is nearer to it than to any other atom, so a vacancy's is shared among its neighbours. The parts by angular momentum are those within its PAW sphere, which misses much of a diffuse orbital and can take in some of a neighbour's. Places are in Å from the defect's middle. They and the axes are in the Cartesian frame of the primitive cell below. A small v is a vacancy.", "structure_in_HSE06": {"in_words": "One Mg lies 0.51 Å from a 4-fold site of Si, with 1 H at 1.75 Å and 5 C at 2.00 to 2.60 Å. One H lies between the sites, with 1 C at 1.08 Å. Those two atoms are 1.75 Å apart.", "atoms_as_element_x_y_z_spin": ["Mg 0.28 -0.16 -0.81 0.05", "H -0.28 0.16 0.81 0.00", "C 0.15 -0.10 1.77 0.00", "C 1.97 0.89 -1.02 0.02", "C -1.51 0.85 -1.00 0.12", "C 0.20 -2.21 -1.04 0.46", "Si 0.20 1.71 2.28 0.00", "Si -1.39 -1.02 2.28 0.00", "C 0.21 -0.12 -3.40 0.03"]}, "spin_on_all_atoms_by_element": {"HSE06": {"C": 0.93, "H": 0.0, "Mg": 0.05, "Si": 0.02}, "DD-PBE0": {"C": 0.91, "H": 0.0, "Mg": 0.05, "Si": 0.04}, "r²SCAN": {"C": 0.93, "H": 0.0, "Mg": 0.05, "Si": 0.02}, "PBEsol": {"C": 0.89, "H": 0.01, "Mg": 0.04, "Si": 0.07}, "PBEsol on the mesh": {"C": 0.88, "H": 0.01, "Mg": 0.05, "Si": 0.07}}, "isotopes": {"²⁵Mg": {"I": "5/2", "γ/2π_MHz/T": -2.608, "Q_barn": 0.199, "natural_abundance_percent": 10.0, "tests_on_radicals": {"with s-like spin": {"all_electron_a_in_HSE06_MHz": -177, "VASP's_error_percent": {"HSE06": 0, "r²SCAN": -6, "PBEsol": 0}}, "VASP's_error_in_b_in_HSE06_percent": 1}}, "¹H": {"I": "1/2", "γ/2π_MHz/T": 42.577, "natural_abundance_percent": 99.9885, "tests_on_radicals": {"with s-like spin": {"all_electron_a_in_HSE06_MHz": 1440, "VASP's_error_percent": {"HSE06": 0, "r²SCAN": 1, "PBEsol": 0}}}}, "¹³C": {"I": "1/2", "γ/2π_MHz/T": 10.708, "natural_abundance_percent": 1.07, "tests_on_radicals": {"with s-like spin": {"all_electron_a_in_HSE06_MHz": 288, "VASP's_error_percent": {"HSE06": 1, "r²SCAN": 9, "PBEsol": 5}}, "with pure p spin": {"all_electron_a_in_HSE06_MHz": 83.2, "VASP's_error_percent": {"HSE06": 5, "r²SCAN": 40, "PBEsol": 19}}, "VASP's_error_in_b_in_HSE06_percent": 3}}, "²⁹Si": {"I": "1/2", "γ/2π_MHz/T": -8.465, "natural_abundance_percent": 4.6832, "tests_on_radicals": {"with s-like spin": {"all_electron_a_in_HSE06_MHz": -416, "VASP's_error_percent": {"HSE06": 1, "r²SCAN": -5, "PBEsol": 2}}, "with pure p spin": {"all_electron_a_in_HSE06_MHz": -145, "VASP's_error_percent": {"HSE06": 3, "r²SCAN": -15, "PBEsol": 8}}, "VASP's_error_in_b_in_HSE06_percent": -1}}}, "about_the_shells": "No symmetry was imposed on the runs. The approximate point group has those of the crystal's operations that keep the nearby atoms within 0.07 Å (0.2 Å in a flexible network, if its bonds match), and the main spins and their couplings within 15%, in HSE06 or on a mesh if one was run. Spins and tensors are averaged over it, since the supercell and its k-point often have less symmetry than the defect. Where they split like nuclei by more than that, the group found is too low. A shell is the nuclei of one element that lie about as far from the defect's middle and whose principal values match within about 5% of the largest, by symmetry or by chance. Its values are their mean, and its place, neighbours and axis are those of one of them. Only the defect's own atoms, those with the most spin and the most strongly coupled are given, and none that lies nearly as close to the defect's image in the next cell. The values are for one frozen structure, whose spin can be gathered on fewer atoms than ESR finds. A real centre that hops or tunnels between like distortions shows their average, and one on another of the host's sites may differ.", "approximate_point_group": "C1", "shells": [{"nucleus": "²⁵Mg", "count": 1, "role": "the defect's own", "caution": "Some of these results are doubtful; see the notes after them.", "place_Å": "0.28 -0.16 -0.81", "from_the_nearest_atom_with_the_most_spin_Å": 2.07, "neighbours": "1 H at 1.75 Å and 5 C at 2.00 to 2.60 Å", "spin_on_each_atom": {"HSE06": 0.05, "DD-PBE0": 0.047, "r²SCAN": 0.046, "PBEsol": 0.041, "PBEsol on the mesh": 0.046}, "spin_in_its_sphere_in_HSE06": {"s": -0.003, "p": 0.021, "d": 0.007}, "isotropic_a_MHz": {"HSE06": 6.98, "DD-PBE0": 6.52, "r²SCAN": 4.49, "PBEsol": 3.03, "PBEsol on the mesh": 1.95}, "axial_b_MHz": {"HSE06": -4.04, "DD-PBE0": -3.77, "r²SCAN": -3.66, "PBEsol": -3.1, "PBEsol on the mesh": -2.68}, "principal_values_in_HSE06_MHz": [11.1, 11.0, -1.1], "axis_of_b_in_HSE06": "-0.15 0.99 0.01", "quadrupole_coupling_eQVzz/h_MHz": {"HSE06": -22.6, "DD-PBE0": -21.8, "r²SCAN": -21.7, "PBEsol": -20.0, "PBEsol on the mesh": -17.8}, "η_in_HSE06": 1.0, "notes_on_the_results": {"caution": ["Between the one k-point and the mesh, PBEsol differs by over a third in this shell's largest hyperfine coupling, so every method is rough there."]}}, {"nucleus": "¹H", "count": 1, "role": "the defect's own", "place_Å": "-0.28 0.16 0.81", "from_the_nearest_atom_with_the_most_spin_Å": 3.04, "neighbours": "1 C at 1.08 Å and 1 Mg at 1.75 Å", "spin_on_each_atom": {"HSE06": 0.004, "DD-PBE0": 0.004, "r²SCAN": 0.004, "PBEsol": 0.006, "PBEsol on the mesh": 0.006}, "isotropic_a_MHz": {"HSE06": 0.24, "DD-PBE0": -0.16, "r²SCAN": -0.13, "PBEsol": -0.59, "PBEsol on the mesh": -0.61}, "axial_b_MHz": {"HSE06": 1.51, "DD-PBE0": 1.41, "r²SCAN": 1.43, "PBEsol": 1.39, "PBEsol on the mesh": 1.25}, "principal_values_in_HSE06_MHz": [3.26, -2.71, 0.17]}, {"nucleus": "¹³C", "count": 1, "role": "the one with the most spin in HSE06", "place_Å": "0.20 -2.21 -1.04", "neighbours": "3 Si at 1.85 to 1.87 Å and 1 Mg at 2.07 Å", "spin_on_each_atom": {"HSE06": 0.463, "DD-PBE0": 0.411, "r²SCAN": 0.407, "PBEsol": 0.312, "PBEsol on the mesh": 0.306}, "spin_in_its_sphere_in_HSE06": {"s": 0.015, "p": 0.253}, "isotropic_a_MHz": {"HSE06": 43.7, "DD-PBE0": 35.1, "r²SCAN": 63.3, "PBEsol": 24.6, "PBEsol on the mesh": 23.8}, "core's_part_of_a_in_HSE06_MHz": -51.9, "axial_b_MHz": {"HSE06": 44.9, "DD-PBE0": 40.1, "r²SCAN": 40.6, "PBEsol": 29.9, "PBEsol on the mesh": 29.1}, "principal_values_in_HSE06_MHz": [133, -1.29, -1.14], "axis_of_b_in_HSE06": "-0.08 0.96 0.28"}, {"nucleus": "¹³C", "count": 1, "place_Å": "-1.51 0.85 -1.00", "from_the_nearest_atom_with_the_most_spin_Å": 3.5, "neighbours": "3 Si at 1.82 to 1.84 Å and 1 Mg at 2.06 Å", "spin_on_each_atom": {"HSE06": 0.118, "DD-PBE0": 0.129, "r²SCAN": 0.123, "PBEsol": 0.122, "PBEsol on the mesh": 0.099}, "spin_in_its_sphere_in_HSE06": {"s": 0.004, "p": 0.068}, "isotropic_a_MHz": {"HSE06": 11.6, "DD-PBE0": 10.4, "r²SCAN": 17.2, "PBEsol": 7.71, "PBEsol on the mesh": 6.53}, "core's_part_of_a_in_HSE06_MHz": -14.1, "axial_b_MHz": {"HSE06": 12.4, "DD-PBE0": 13.4, "r²SCAN": 13.0, "PBEsol": 12.3, "PBEsol on the mesh": 9.46}, "principal_values_in_HSE06_MHz": [36.3, -0.8, -0.73], "axis_of_b_in_HSE06": "-0.67 0.72 -0.20"}, {"nucleus": "¹³C", "count": 1, "place_Å": "1.75 -4.58 -0.94", "from_the_nearest_atom_with_the_most_spin_Å": 2.84, "neighbours": "4 Si at 1.88 to 1.90 Å", "spin_on_each_atom": {"HSE06": 0.091, "DD-PBE0": 0.091, "r²SCAN": 0.091, "PBEsol": 0.086, "PBEsol on the mesh": 0.071}, "spin_in_its_sphere_in_HSE06": {"s": 0.004, "p": 0.057}, "isotropic_a_MHz": {"HSE06": 12.3, "DD-PBE0": 10.1, "r²SCAN": 17.8, "PBEsol": 7.69, "PBEsol on the mesh": 9.47}, "core's_part_of_a_in_HSE06_MHz": -11.9, "axial_b_MHz": {"HSE06": 10.5, "DD-PBE0": 10.5, "r²SCAN": 10.5, "PBEsol": 9.53, "PBEsol on the mesh": 7.57}, "principal_values_in_HSE06_MHz": [33.3, 1.81, 1.73], "axis_of_b_in_HSE06": "-0.37 0.93 0.04"}, {"nucleus": "²⁹Si", "count": 1, "place_Å": "1.78 -2.81 -0.30", "from_the_nearest_atom_with_the_most_spin_Å": 1.85, "neighbours": "4 C at 1.85 to 1.89 Å", "spin_on_each_atom": {"HSE06": 0.004, "DD-PBE0": 0.005, "r²SCAN": 0.002, "PBEsol": 0.009, "PBEsol on the mesh": 0.007}, "spin_in_its_sphere_in_HSE06": {"s": -0.003, "p": -0.004, "d": 0.01}, "isotropic_a_MHz": {"HSE06": 31.2, "DD-PBE0": 26.2, "r²SCAN": 26.3, "PBEsol": 16.5, "PBEsol on the mesh": 14.6}, "axial_b_MHz": {"HSE06": -1.38, "DD-PBE0": -1.46, "r²SCAN": -1.41, "PBEsol": -1.4, "PBEsol on the mesh": -0.93}, "principal_values_in_HSE06_MHz": [33.2, 31.9, 28.5], "axis_of_b_in_HSE06": "-0.56 0.81 -0.15"}, {"nucleus": "²⁹Si", "count": 1, "place_Å": "-1.38 -2.82 -0.30", "from_the_nearest_atom_with_the_most_spin_Å": 1.85, "neighbours": "4 C at 1.85 to 1.89 Å", "spin_on_each_atom": {"HSE06": 0.0, "DD-PBE0": 0.002, "r²SCAN": -0.001, "PBEsol": 0.005, "PBEsol on the mesh": 0.006}, "spin_in_its_sphere_in_HSE06": {"s": -0.003, "p": -0.007, "d": 0.008}, "isotropic_a_MHz": {"HSE06": 25.9, "DD-PBE0": 21.7, "r²SCAN": 22.9, "PBEsol": 14.6, "PBEsol on the mesh": 14.3}, "axial_b_MHz": {"HSE06": -0.3, "DD-PBE0": -0.22, "r²SCAN": -0.32, "PBEsol": 0.12, "PBEsol on the mesh": 0.22}, "principal_values_in_HSE06_MHz": [26.3, 26.0, 25.3], "axis_of_b_in_HSE06": "0.30 -0.45 0.84"}, {"nucleus": "²⁹Si", "count": 1, "place_Å": "0.20 -1.96 -2.89", "from_the_nearest_atom_with_the_most_spin_Å": 1.87, "neighbours": "4 C at 1.86 to 1.91 Å", "spin_on_each_atom": {"HSE06": 0.003, "DD-PBE0": 0.005, "r²SCAN": 0.002, "PBEsol": 0.008, "PBEsol on the mesh": 0.008}, "spin_in_its_sphere_in_HSE06": {"s": -0.003, "p": -0.007, "d": 0.01}, "isotropic_a_MHz": {"HSE06": 25.5, "DD-PBE0": 21.6, "r²SCAN": 23.0, "PBEsol": 14.0, "PBEsol on the mesh": 13.8}, "axial_b_MHz": {"HSE06": 0.36, "DD-PBE0": 0.25, "r²SCAN": 0.27, "PBEsol": -0.01, "PBEsol on the mesh": 0.03}, "principal_values_in_HSE06_MHz": [26.2, 25.4, 24.9], "axis_of_b_in_HSE06": "-0.06 1.00 0.06"}], "agreement_between_methods": {"about": "Each is against HSE06. The overlap is 1 − Σ|s − s′|/Σ(|s| + |s′|) over all atoms, and is 1 where their spins are the same. The counts and the mean are over the shells above that have a principal value of 5 MHz or more in HSE06, and the mean is of the changes' sizes, in the principal value whose axis lies nearest to that of HSE06's largest.", "DD-PBE0": {"overlap_of_the_atoms'_spins": 0.95, "shells_with_the_same_sign_of_a": "7 of 7", "same_strongest_shell": true, "mean_change_in_the_largest_principal_value_percent": 11}, "r²SCAN": {"overlap_of_the_atoms'_spins": 0.94, "shells_with_the_same_sign_of_a": "7 of 7", "same_strongest_shell": true, "mean_change_in_the_largest_principal_value_percent": 15}, "PBEsol": {"overlap_of_the_atoms'_spins": 0.83, "shells_with_the_same_sign_of_a": "7 of 7", "same_strongest_shell": true, "mean_change_in_the_largest_principal_value_percent": 36}}, "host_crystal": {"space_group": "P6_3mc", "primitive_cell_Å": ["3.0779 0.0000 0.0000", "-1.5390 2.6655 0.0000", "0.0000 0.0000 10.0772"], "supercell_matrix": [[0, 4, 0], [2, -1, -1], [-5, -2, 0]], "nearest_image_Å": 12.3}, "run_times": ["a rough start in PBEsol or PBEsol+U, an HSE06 relaxation, and the couplings in HSE06 and then in the three other methods, and in PBEsol on a mesh, in VASP (161 atoms): 4,471 s on 16 vCPUs (AMD EPYC)."]}